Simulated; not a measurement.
{"formula": "ScMgRh2", "space_group": "P4/mmm", "property": "electric field gradients and quadrupole couplings", "method": {"name": "r²SCAN", "program": "dft", "known_error": "In our tests on 74 crystals, 83 quadrupole couplings of various elements lay typically 10% from the measured ones, and within 25% four times in five, though small ones can be far off."}, "notes": ["The gradients are for atoms at rest. Vzz is the tensor's principal value of largest size. A coupling is the size of eQVzz/h, for the isotope's tabulated quadrupole moment Q (Stone, IAEA, INDC(NDS)-0833, 2021)."], "caution": "Some of these results are doubtful; see the notes after them.", "values": {"sites": {"Sc": {"Vzz_1e21_V_per_m2": 0.23, "asymmetry": 0.0, "Vzz_axis": "along c", "isotope": "45Sc", "quadrupole_coupling_size_MHz": 1.23, "highest_NQR_line_MHz": 0.264}, "Mg": {"Vzz_1e21_V_per_m2": 0.06, "asymmetry": 0.0, "isotope": "25Mg", "quadrupole_coupling_size_MHz": 0.285, "highest_NQR_line_MHz": 0.086}, "Rh": {"Vzz_1e21_V_per_m2": -5.96, "asymmetry": 0.85}}}, "structure": {"cell": {"a": 4.418, "c": 3.189}, "sites": [["Sc", "1a", 0, 0, 0], ["Mg", "1c", 0.5, 0.5, 0], ["Rh", "2e", 0, 0.5, 0.5]], "relaxed_in": "r²SCAN", "starting_structure": "a calculated one from the Alexandria database"}, "ground_state": {"method": "r²SCAN", "program": "dft", "energy_above_hull_meV_per_atom": 0, "magnetic_order": "none"}, "notes_on_the_results": {"notes": ["At Mg and Rh, a coarser mesh of k-points may change the gradient by up to a quarter, or by 0.04 × 10²¹ V/m² where it is small.", "Where the asymmetry is near 1, Vzz's sign and axis say little."]}, "run_times": {"this_property": ["r²SCAN single point with electric field gradients (4 atoms, 15,552 k-points): 18 s on 16 vCPUs (AMD EPYC).", "r²SCAN single point with electric field gradients (4 atoms, 6,084 k-points): 20 s on 4 vCPUs (AMD EPYC).", "Together these used 6.1 vCPU-minutes."]}}